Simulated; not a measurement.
{"formula": "C20H40Cl2CoN8O6", "space_group": "P-1", "property": "refractive index and optical absorption", "method": {"name": "r²SCAN+rVV10 by independent particles, moved to HSE06's gap, without excitons, local fields, phonons or spin–orbit coupling", "program": "dft", "known_error": "We have no test on magnets, and in our tests on 54 other crystals with direct gaps over 1.2 eV, it missed the refractive index measured below the gap by 3% on average."}, "notes": ["The onsets share the error of HSE06's gap. In our tests on 44 magnetic insulators of 3d metals, HSE06 missed the measured gap, mostly an edge of absorption, by 0.7 eV on average, and was usually too wide.", "The remaining notes are on the crystal's structure and ground state.", "Without a U, the gap in r²SCAN+rVV10 of a compound with moments on an open d shell can be several times too narrow.", "r²SCAN+rVV10 can choose the wrong magnetic order, or give one to a crystal that really has none."], "caution": "Some of these results are doubtful; see the notes after them.", "values": {"refractive_index_at_long_wavelengths": 1.57, "electronic_permittivity": 2.45, "refractive_index_at_589_nm": 1.58, "refractive_index_at_589_nm_by_polarisation": {"at 29° from a": 1.54, "at 15° from c": 1.57, "at 27° from b": 1.62}, "birefringence_at_long_wavelengths": 0.079, "birefringence_at_589_nm": 0.082, "abbe_number": 66, "onset_of_direct_absorption_at_1_per_μm_eV": 6.28, "onset_above_band_gap_eV": 1.67, "onset_of_direct_absorption_at_10_per_μm_eV": 7.9, "direct_absorption_at_589_nm_per_μm": 0, "efficiency_of_an_ideal_solar_cell_0.5_μm_thick_by_direct_absorption_percent": 0.0}, "structure": {"cell": {"a": 7.763, "b": 9.813, "c": 10.168, "alpha": 115.2, "beta": 90.61, "gamma": 95.24}, "sites": [["N", "2i", 0.0724, 0.033, 0.2123], ["N", "2i", 0.1773, 0.9941, 0.394], ["N", "2i", 0.2362, 0.9199, 0.9133], ["N", "2i", 0.4273, 0.7667, 0.7919], ["H", "2i", 0.0172, 0.4516, 0.7614], ["H", "2i", 0.0442, 0.2693, 0.3366], ["H", "2i", 0.085, 0.3233, 0.1281], ["H", "2i", 0.1391, 0.2552, 0.9678], ["H", "2i", 0.1427, 0.8146, 0.1797], ["H", "2i", 0.1819, 0.5525, 0.2303], ["H", "2i", 0.1774, 0.2185, 0.5644], ["H", "2i", 0.2128, 0.6872, 0.879], ["H", "2i", 0.197, 0.8004, 0.4241], ["H", "2i", 0.2251, 0.9714, 0.5843], ["H", "2i", 0.3161, 0.5454, 0.0433], ["H", "2i", 0.3203, 0.5573, 0.524], ["H", "2i", 0.3575, 0.1175, 0.8968], ["H", "2i", 0.3571, 0.352, 0.2682], ["H", "2i", 0.4035, 0.0763, 0.2535], ["H", "2i", 0.4655, 0.6312, 0.1592], ["H", "2i", 0.4507, 0.5428, 0.7442], ["H", "2i", 0.4815, 0.8786, 0.3422], ["H", "2i", 0.5128, 0.6606, 0.5124], ["H", "2i", 0.4981, 0.8431, 0.4963], ["Co", "1a", 0, 0, 0], ["C", "2i", 0.0847, 0.1669, 0.3364], ["C", "2i", 0.1294, 0.9313, 0.2507], ["C", "2i", 0.1505, 0.1446, 0.4502], ["C", "2i", 0.2572, 0.917, 0.4704], ["C", "2i", 0.2807, 0.7804, 0.8647], ["C", "2i", 0.3601, 0.999, 0.8697], ["C", "2i", 0.4525, 0.9217, 0.4572], ["C", "2i", 0.4612, 0.5729, 0.5451], ["C", "2i", 0.4791, 0.905, 0.7942], ["C", "2i", 0.503, 0.6269, 0.7074], ["O", "2i", 0.0819, 0.5057, 0.2605], ["O", "2i", 0.0995, 0.2263, 0.0441], ["O", "2i", 0.34, 0.622, 0.1436], ["Cl", "2i", 0.243, 0.3645, 0.8322]], "relaxed_in": "r²SCAN+rVV10", "starting_structure": "a measured one from the Crystallography Open Database"}, "ground_state": {"method": "r²SCAN+rVV10", "program": "dft", "energy_above_hull_meV_per_atom": 134, "magnetic_order": "ferromagnetic", "kind_of_order_is_decided_in_this_method": false}, "notes_on_the_results": {"notes": ["Every transition is moved up by 2.82 eV, which makes the least direct gap 4.61 eV, as in HSE06. That is also its band gap, to within 0.02 eV.", "The transition across r²SCAN+rVV10's least direct gap, at Γ, is forbidden or nearly so: its Kane energy 2|p|²/m is under 0.01 eV. No transition at that point up to 3.0 eV higher has a mean Kane energy of 1 eV.", "Direct absorption that is under 1 per μm, but can still matter in a thick piece, begins at the least direct gap of 4.61 eV.", "Some polarisation reaches 1 per μm at 6.25 eV, and at 7.23 eV all of them do, a spread of 0.98 eV. The first polarisation lies at 7° from b and the last at 34° from b, 41° apart. In between, the strongest absorption falls back to 0.06 per μm, at 6.42 eV.", "Up to 12 eV, the mean ε₂, smoothed by 0.1 eV, has peaks of 2.3 at 8.2 eV, 2.9 at 9.0 eV and 1.8 at 9.9 eV.", "The shift exceeds the gap that it corrects, so the strength of the absorption near the edge is uncertain. Where that absorption is strong, the index is uncertain too, even at long wavelengths. In a magnet one shift for all transitions is crude, and those within an ion's own shell, which colour many such crystals, are missing. Local fields would lower the index and the absorption most for light polarised perpendicular to its layers. In our tests on four layered semiconductors, that index less the one within the layers was 0.2 to 0.6 too high, so a large birefringence may be half the real one, and a small one many times too small or of the wrong sign.", "The remaining notes are on the crystal's structure and ground state.", "Its volume ends 5% smaller than in the measured structure from which it began. The calculation leaves out thermal and zero-point expansion.", "The magnetic order is undecided, since the lowest states are too close to rank with confidence. The spins lie 7.8 Å or more apart and hardly couple, so they would be paramagnetic at all but the lowest temperatures.", "With one of its ions in another spin state, the crystal lies lower than in the state to which the values belong."]}, "run_times": {"this_property": ["HSE06 single point with band energies (77 atoms, 12 k-points, bands at 6 k-points, spin-polarised): 1.8 min on 32 vCPUs (AMD EPYC).", "r²SCAN+rVV10 single point with independent-particle optics, 2 runs (77 atoms, 64 k-points, spin-polarised): 4.2 min (1 k-point for the optics, 103 empty bands) and 70 min (181 empty bands, k·p interpolation between the k-points) on 16 vCPUs (AMD EPYC).", "Together these used 21 vCPU-hours."]}}